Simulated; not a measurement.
{"formula": "C9H13Cl2CuN3", "space_group": "P-1", "property": "effective masses", "method": {"name": "r²SCAN+rVV10 without spin–orbit coupling or phonons, as the bare bands' conductivity masses, averaged over each edge's carriers at 300 K", "program": "The DFT code and BoltzTraP2 26.3.1"}, "notes": ["A carrier's mass is the harmonic mean over directions.", "The distance to the next band is the least at one k-point, among the states within 0.1 eV of the edge.", "The moments are held in their order, which a real crystal may have lost at 300 K. Another order, even of nearly the same energy, can halve or double a heavy mass.", "Values are capped at 50 mₑ. A heavier mass is only rough, and the interpolation's noise can make it far too light.", "Coordinates of k are in the reciprocal axes of the conventional cell.", "The remaining notes are on the crystal's structure and ground state.", "r²SCAN binds monovalent Cu in halides too weakly against divalent Cu and the metal, by 0.3 to 0.5 eV for each Cu atom in our tests against measurement. So it makes the real CuCl, CuBr and CuI unstable, and halides with less Cu too stable.", "Without a U, the gap in r²SCAN+rVV10 of a compound with moments on an open d shell can be several times too narrow.", "r²SCAN+rVV10 can choose the wrong magnetic order, or give one to a crystal that really has none."], "caution": "Some of these results are doubtful; see the notes after them.", "structure": {"cell": {"a": 7.243, "b": 8.565, "c": 9.321, "alpha": 80.96, "beta": 77.2, "gamma": 84.5}, "sites": [["N", "2i", 0.1068, 0.3154, 0.0387], ["N", "2i", 0.1286, 0.7159, 0.532], ["N", "2i", 0.1926, 0.7842, 0.7813], ["H", "2i", 0.0702, 0.8333, 0.2132], ["H", "2i", 0.0855, 0.8216, 0.4769], ["H", "2i", 0.1177, 0.6284, 0.472], ["H", "2i", 0.2293, 0.2667, 0.6229], ["H", "2i", 0.2748, 0.9894, 1.0104], ["H", "2i", 0.304, 0.9535, 0.6077], ["H", "2i", 0.3565, 0.4223, 0.0061], ["H", "2i", 0.3737, 0.8021, 0.0616], ["H", "2i", 0.3883, 0.6055, 0.5691], ["H", "2i", 0.4102, 0.7737, 0.4289], ["H", "2i", 0.4488, 0.397, 0.7372], ["H", "2i", 0.4592, 0.9035, 0.8796], ["H", "2i", 0.4806, 0.8227, 0.6763], ["Cu", "2i", 0.0303, 0.2982, 0.2616], ["C", "2i", 0.0135, 0.7537, 0.0208], ["C", "2i", 0.027, 0.2259, 0.8304], ["C", "2i", 0.195, 0.2798, 0.7401], ["C", "2i", 0.1869, 0.8067, 0.915], ["C", "2i", 0.2666, 0.3676, 0.9519], ["C", "2i", 0.3161, 0.3523, 0.8016], ["C", "2i", 0.3336, 0.8795, 0.9669], ["C", "2i", 0.3296, 0.7248, 0.5375], ["C", "2i", 0.3391, 0.8303, 0.6518], ["Cl", "2i", 0.2097, 0.0417, 0.3111], ["Cl", "2i", 0.2467, 0.4581, 0.2961]], "relaxed_in": "r²SCAN+rVV10", "starting_structure": "a measured one from the Crystallography Open Database"}, "values": {"electron_mass_mₑ": "over 50", "electron_masses_by_direction_mₑ": {"at 14° from the normal to the ab plane": 34, "at 16° from [110]": "over 50", "at 28° from [1−11]": "over 50"}, "electron_density_of_states_mass_mₑ": 17, "effective_density_of_conduction_states_at_300_K_per_cm3": 1.7e+21, "conduction_bottom_at": "zone-boundary point k = (0.5, 0, 0)", "distance_to_the_next_conduction_band_of_its_spin_eV": 0.23, "hole_mass_mₑ": 46, "hole_masses_by_direction_mₑ": {"at 4° from b": 28, "at 9° from [10−1]": 39, "at 19° from [101]": "over 50"}, "hole_density_of_states_mass_mₑ": 14, "effective_density_of_valence_states_at_300_K_per_cm3": 1.3e+21, "valence_top_at": "zone-boundary point k = (0, 0.5, 0)", "distance_to_the_next_valence_band_of_its_spin_eV": 0.08}, "ground_state": {"method": "r²SCAN+rVV10", "program": "dft", "energy_above_hull_meV_per_atom": 187, "magnetic_order": "antiferromagnetic"}, "notes_on_the_results": {"notes": ["Electrons, whose edge lies at the zone-boundary point k = (0.5, 0, 0): 33.6 mₑ at 14° from the normal to the ab plane, 170 at 16° from [110] and 220 at 28° from [1−11], with a harmonic mean of 75. Their density-of-states mass, with all bands and valleys, is 16.8 mₑ. At the edge's own wavevector, the next band of its spin lies 0.38 eV higher. Among the states within 0.1 eV of the edge, that vertical distance falls to about 0.23 eV.", "Holes, whose edge lies at the zone-boundary point k = (0, 0.5, 0): 27.7 mₑ at 4° from b, 38.7 at 9° from [10−1] and 300 at 19° from [101], with a harmonic mean of 46.0. Their density-of-states mass, with all bands and valleys, is 13.8 mₑ. At the edge's own wavevector, the next band of its spin lies 0.22 eV lower. Among the states within 0.1 eV of the edge, that vertical distance falls to about 0.08 eV.", "HSE06 puts the conduction bottom at Γ, so the electrons' masses may differ from these.", "The gap of these bands, 1.66 eV, is well under HSE06's, 3.22, but HSE06 can overstate the gaps of such compounds, so either may be the nearer.", "The remaining notes are on the crystal's structure and ground state.", "Its volume ends 6% smaller than in the measured structure from which it began. The calculation leaves out thermal and zero-point expansion."], "on_the_method": {"known_error": "We have no test on magnets or on crystals of molecules or on bands as narrow as its electrons' and holes', whose masses depend strongly on the functional, and whose real carriers often hop as small polarons."}}, "run_times": {"this_property": ["r²SCAN+rVV10 single point with band energies, 4 runs (56 atoms, 75 k-points, spin-polarised): from 3.4 min (bands at 40 k-points) to 8.3 min (bands at 320 k-points) on 16 vCPUs (Intel Xeon), summing to 21 min.", "BoltzTraP2, band interpolation and Boltzmann transport (56 atoms, 12 bands, 58 irreducible k-points): 4 s on 4 vCPUs (Intel Xeon).", "Together these used 5.7 vCPU-hours."]}}